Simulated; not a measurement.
{"formula": "Fe4PdPt", "space_group": "F-43m", "property": "magnetic ground state among collinear orders", "method": {"name": "r²SCAN", "program": "dft", "known_error": "On metals of V to Ni other than oxides and halides in our tests, it told rightly whether a magnet has a net moment or is an antiferromagnet in 82 of 96, made strong magnets' net moments 14% too large on average, and gave moments to 13 of 22 that have no magnetic order. Its competing phases and elements may have used any of our builds. Put on one zero, their energies agreed within 0.13 meV per atom in nine of ten, but about one magnetic run in fifty ended in another state."}, "notes": ["The moments are spins alone, and a site's is that within a sphere whose radius is about 0.4 of its atom's shortest bond.", "The values with spin–orbit coupling rest on a further run, with no atom moved and the spins started along c. All the others leave it out.", "Moments that are too large can reverse the polarisation's sign, as they do in iron.", "r²SCAN puts the magnetic metals Cr, Fe and Co too low in energy beside many of their compounds, so one that has been made can seem unstable, most of all where that element is among its competing phases.", "In our tests r²SCAN made most magnetic metals' net moments too large, a few by over half. A weak moment can be several times too large, and even a large one may not be real."], "caution": "Some of these results are doubtful; see the notes after them.", "values": {"magnetic_order": "ferromagnetic", "kind_of_order_is_decided_in_this_method": true, "net_moment_μB_per_formula_unit": 11.99, "magnetisation_T": 1.79, "site_moments_μB": {"Fe": 2.91, "Pd": 0.33, "Pt": 0.4}, "spin_polarisation_at_fermi_level_percent": -51, "with_spin_orbit": {"sizes_of_spin_moments_μB": {"Fe": 2.9, "Pd": 0.32, "Pt": 0.38}, "net_spin_moment_μB_per_formula_unit": 11.94}, "without_it_on_the_same_k_points": {"sizes_of_spin_moments_μB": {"Fe": 2.9, "Pd": 0.33, "Pt": 0.39}, "net_spin_moment_μB_per_formula_unit": 11.97}, "list_of_orders": [{"order": "parallel spins", "energy_meV_per_magnetic_atom": 0}, {"order": "spins opposed in 1/4 of the Fe–Fe pairs at 2.40 Å and half at 4.15 Å", "energy_meV_per_magnetic_atom": 206}, {"order": "spins opposed in 1/3 of the Fe–Fe pairs at 2.40 Å and 2/3 at 4.15 Å", "energy_meV_per_magnetic_atom": 235}, {"order": "spins opposed in 2/3 of the Fe–Fe pairs at 2.40 Å and 2/3 at 4.15 Å", "energy_meV_per_magnetic_atom": 397}]}, "structure": {"cell": {"a": 6.781}, "sites": [["Fe", "16e", 0.6247, 0.6247, 0.6247], ["Pd", "4a", 0, 0, 0], ["Pt", "4c", 0.25, 0.25, 0.25]], "relaxed_in": "r²SCAN", "starting_structure": "a calculated one from the Alexandria database"}, "ground_state": {"method": "r²SCAN", "program": "dft", "energy_above_hull_meV_per_atom": 86}, "notes_on_the_results": {"notes": ["By their coarse meshes of k-points, the list's energies can be several meV off.", "The polarisation is averaged over about 0.1 eV, and is negative since it favours the minority spin.", "This is the lowest state found from nine collinear starts. The list's distances and energies, per Fe, are from rougher runs with fewer k-points, on the structure relaxed from parallel spins. With the two compared states relaxed and with the full k-points, the best other state lies 193 meV per Fe higher. The list leaves out further states, from +400 up."]}}